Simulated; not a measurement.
{"formula": "Ba2Mg(BO3)2", "space_group": "R-3m", "property": "point defect", "of": {"defect": "interstitial H"}, "method": {"name": "HSE06 supercell at one k-point, with the atoms held where r²SCAN left them after a search in PBEsol, and corrected for its size", "program": "VASP 6.6.1, with our DFT code for the band gap and the permittivities, and pydefect 0.10.1 for the correction", "known_error": "Hydrogen's levels were 0.09 eV from measured ones on average in eight semiconductors, though in wide gaps it came out deep where a shallow state is also seen."}, "notes": ["Charges from +1 to −1 were calculated, in a supercell of 66 atoms whose images lie 9.9 Å apart. There, at one mean-value k-point, away from Γ, VASP relaxed ten defect structures with PBEsol, and then, with r²SCAN, the best at each charge that the defect held. A relaxation stops, often at its first step in the second functional, once it is predicted to gain under 4 meV more in the first or 8 meV in the second, and that gain is counted. One that runs out of steps may have up to 50 meV left. The size correction (after Kumagai and Oba) uses a static permittivity of 10.7 to 12.5 by axis.", "Only its likeliest places were calculated, so a lower one may have been missed. Only the nearest neighbours are listed, so longer bonds may be left out.", "The remaining notes are on the crystal's structure and ground state.", "The gap in r²SCAN is typically 20 to 30% too narrow, by our tests."], "caution": "Some of these results are doubtful; see the notes after them.", "structure": {"cell": {"a": 5.352, "c": 16.563}, "sites": [["Ba", "6c", 0, 0, 0.2238], ["Mg", "3a", 0, 0, 0], ["B", "6c", 0, 0, 0.4101], ["O", "18h", 0.1495, 0.8505, 0.5908]], "relaxed_in": "r²SCAN", "starting_structure": "a measured one from the Crystallography Open Database"}, "values": {"host_band_gap_eV": 6.61, "stable_charges": [1, -1], "transition_levels": [{"charges": "+1/-1", "above_valence_band_eV": 3.44, "below_conduction_band_eV": 3.17}]}, "ground_state": {"method": "r²SCAN", "program": "our DFT code", "energy_above_hull_meV_per_atom": 0, "magnetic_order": "none"}, "notes_on_the_results": {"notes": ["VASP then ran HSE06 on three of the defect's structures and on the perfect cell, with the atoms held. Those are the states that were stable in r²SCAN or might become so, and the hybrid hasn't tested any other charge. The valence-band top is the perfect cell's highest level, moved by r²SCAN's step from its k-point to the true top, and the gap of 6.6 eV is HSE06's by our DFT code.", "As the Fermi level rises through the gap, the defect's charge goes from +1 to −1. (+1/−1) lies 3.44 eV above the valence-band top and 3.17 eV below the conduction-band bottom. It takes more than one electron at once (negative U), and there the charge 0 lies 1.49 eV higher.", "Counting from the valence-band top, the study from r²SCAN's energies, in the same gap, has (+1/−1) at 3.37 eV.", "At a charge of +1, it has 1 O at 1.06 Å. At a charge of −1, it has 2 B at 1.34 Å.", "HSE06 often makes so wide a gap too narrow, by a few tenths of an eV or, in the widest, by over 2 eV, so levels may lie further from one edge or both than is given, and one just inside the true gap may be missed."]}, "run_times": {"this_property": ["Our DFT code, r²SCAN single point (11 atoms, 108 k-points): 3 s on 4 vCPUs (AMD EPYC 9R45).", "Our DFT code, HSE06 single point with band energies (11 atoms, 50 k-points, bands at 1 k-point): 16 s on 16 vCPUs (AMD EPYC).", "Our DFT code, r²SCAN single point with band energies (11 atoms, 196 k-points, bands at 4 k-points): 7 s on 4 vCPUs (AMD EPYC).", "Our DFT code, r²SCAN DFPT Γ-point phonons, permittivity and Born charges with their ground state (11 atoms, 108 k-points, further k-points of its own for the field's response): 48 s on 4 vCPUs (Intel Xeon 6975P-C).", "pydefect, finite-size charge corrections, 13 runs: 2 to 3 s each on 4 vCPUs, summing to 28 s.", "Its runs, timed or not, include those on the perfect crystal, and the semilocal search for the defect's structures."]}}